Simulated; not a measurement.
{"formula": "Y3Cu2Zn", "space_group": "P-3m1", "property": "plasma frequency and Fermi velocity", "method": {"name": "r²SCAN", "program": "The DFT code and BoltzTraP2 26.3.1", "known_error": "In our tests on 28 metals, its plasma frequencies missed the measured ones by 13% in the median and were mostly too high, most of all in the magnets Fe and FeSn, at 1.7 and 2.6 times the measured."}, "notes": ["BoltzTraP2 interpolated the bands from 4654 irreducible k-points. The sums over the Fermi surface are at 300 K, without spin–orbit coupling. The plasma frequency is Drude's, unscreened. All electrons are taken to have one mean free path λ, which isn't calculated. Correlations that make electrons heavier are left out."], "caution": "The crystal's structure or ground state is in some doubt; see the notes after the results.", "structure": {"cell": {"a": 4.945, "c": 12.109}, "sites": [["Y", "2c", 0, 0, 0.2456], ["Y", "2d", "1/3", "2/3", 0.079], ["Y", "2d", "1/3", "2/3", 0.5829], ["Cu", "1a", 0, 0, 0], ["Cu", "1b", 0, 0, 0.5], ["Cu", "2d", "1/3", "2/3", 0.8284], ["Zn", "2d", "1/3", "2/3", 0.3296]], "relaxed_in": "r²SCAN", "starting_structure": "a calculated one from the Alexandria database"}, "values": {"plasma_frequency_eV": 3.97, "rms_fermi_velocity_1e5_m_per_s": 4.71, "resistivity_times_mean_free_path_1e-16_ohm_m2": 15.5, "lowest_plasma_frequency_eV": 3.85, "highest_plasma_frequency_eV": 4.03, "resistivity_times_mean_free_path_along_best_axis_1e-16_ohm_m2": 15.1, "resistivity_times_mean_free_path_along_worst_axis_1e-16_ohm_m2": 16.6}, "ground_state": {"method": "r²SCAN", "program": "dft", "energy_above_hull_meV_per_atom": 19, "magnetic_order": "none"}, "notes_on_the_results": {"notes": ["The plasma frequency is 4.03 eV in the ab plane and 3.85 along c, with a root mean square of 3.97. On their own k-mesh, these sums have 0.58 states per eV and atom at the Fermi level.", "The resistivity times λ is 15.1 × 10⁻¹⁶ Ω m² in the ab plane and 16.6 along c, with a harmonic mean of 15.5.", "The remaining notes are on the crystal's structure and ground state.", "Another structure of this formula, one from Alexandria in space group P4/mmm, lies 5 meV per atom below the crystal."]}, "run_times": {"this_property": ["r²SCAN single point with band energies, 16 runs (12 atoms, 243 k-points): from 5 s (bands at 50 k-points) to 62 s (bands at 930 k-points) on 16 vCPUs, summing to 8.1 min.", "BoltzTraP2, band interpolation and Boltzmann transport, 5 runs (12 atoms, 8 bands): from 5 s (50 irreducible k-points) to 18 s (1,593 irreducible k-points) on 4 vCPUs (AMD EPYC), summing to 41 s.", "BoltzTraP2, band interpolation and Boltzmann transport (12 atoms, 8 bands, 4,654 irreducible k-points): 94 s on 32 vCPUs (AMD EPYC).", "Together these used 3.0 vCPU-hours."]}}